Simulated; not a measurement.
{"material": "amorphous SiO₂/largely crystalline HfO₂ with an oxide layer of 75% Gd and 25% Dy", "family": "dipole layers between amorphous silica and largely crystalline hafnia", "design": {"dopant": "Dy", "codopant": "Gd", "share": 75}, "added_cations_1e14_per_cm2": {"Dy": 1.81, "Gd": 5.44}, "method": "Learned potentials made this structure. NEP89 quenched the two films, and PET-MAD relaxed them, and then, with every mass set to 25 u, melted the middle of the stack at 5000 K, held it at 3200 K for 4.5 ps, cooled it to 1400 K in 9 ps and then to 100 K, and relaxed it. r²SCAN in VASP at 420 eV (PAW, Γ point, dipole correction) then relaxed it for up to 12 steps, towards 0.12 eV/Å. Atoms tagged 0 stayed where the potentials put them, and those tagged 2 moved as one body. A threshold shift is the vacuum step of a blank, which is the same stack with a layer of HfO₂, less this stack's. The learned potential is poor for open 4f shells, so it melted Y in place of Dy, and only the DFT relaxation tells the two apart. There Dy is trivalent, with its 4f electrons held in the core, so their levels are left out of the gap. The learned potential is poor for open 4f shells, so it melted Y in place of Gd, and only the DFT relaxation tells the two apart. There Gd is trivalent, with its 4f electrons held in the core, so their levels are left out of the gap. Our DFT code has no PAW file of Eu, Gd or Yb with 4f in the core, so VASP calculated these cells. The undoped ones are our DFT code's.", "check_against_measurements": "This method missed its check: for six elements, differences between mean shifts were 0.32 V off, where 0.25 was allowed and predicting no change gives 0.44. That supports a large change's direction, and not its size. The other quantities are unchecked. Measured with Dy alone, in other stacks: about −0.25 V from a 1 nm cap, of which an unknown share reached the interface (Van Elshocht et al., Journal of Vacuum Science and Technology B 27, 209, 2009). Measured with Gd alone, in other stacks: about −0.35 V from a cap of unknown dose, though +0.11 V without the gate's silicon overlayer (Caraveo-Frescas et al., Applied Physics Letters, 2012).", "limits": "There is no silicon channel, gate metal or fixed charge, and the layer was put at the interface by hand. The potentials have no explicit long-range electrostatics. PET-MAD's energies favour large dipoles more than r²SCAN's do, so it probably exaggerates differences between layers. The slab's free faces can set its gap. The melt's height is fixed by an assumed volume for each oxide, which the added thickness mostly repeats.", "note": "This is one small glass. Its step scatters from glass to glass by 0.6 to 1.2 V, depending on the layer, so only the mean of many is a prediction. A state's shares are of its weight inside VASP's PAW spheres, and another division would give other shares.", "caution": "Some of these results are doubtful; see the notes after them.", "zero_of_the_shifts": "The blank only adds HfO₂ to HfO₂, which should shift nothing, yet its vacuum step lies 0.26 ± 0.05 V from that of the stack with no layer, for an unknown cause. So the zero of these shifts is unsure by about that much, and those from the blank were mostly more negative than the measured ones.", "threshold_shift_of_all_cells_V": {"mean": -0.475, "standard_error": 0.069, "cells": 128, "mean_from_the_stack_with_no_layer": -0.21}, "r2SCAN": {"vacuum_step_hafnia_less_silica_eV": -1.31, "slab_gap_eV": 4.213, "highest_filled_state_shares": {"O": 0.91, "Si": 0.0, "Hf": 0.08, "Dy": 0.0, "Gd": 0.02}, "lowest_empty_state_shares": {"O": 0.13, "Si": 0.0, "Hf": 0.86, "Dy": 0.0, "Gd": 0.0}, "threshold_shift_V": -0.481, "largest_force_left_eV_per_angstrom": 0.108, "dopants": {"Dy": {"effective_coordination_number": 5.39, "oxygen_bond_angstrom": 2.291, "share_of_its_oxygens_on_Si": 0.58, "share_of_its_oxygens_on_Hf": 0.5}, "Gd": {"effective_coordination_number": 5.2, "oxygen_bond_angstrom": 2.281, "share_of_its_oxygens_on_Si": 0.6, "share_of_its_oxygens_on_Hf": 0.43}}, "Si_O_Si_bridges": 39, "oxygens_on_one_Si": 18, "O_O_bonds": 0}, "structure_from_the_learned_potentials": {"cell_angstrom": [10.5, 10.5, 29.0], "elements": "O O Si O Si O Si O O O O Si O Si O O Si O O O O O O Si O O O O Si O O O Si Si Si O O Si O O Si O Si O O Si Si O O Si O Si Si O Si Si O O O O O O O O O O O Si O O Si Si Hf O O Hf O Hf Hf O O O O O O Hf O Hf O O O O O Hf Hf O Hf Hf O O Hf Hf O O Hf Hf Hf O O Hf O Hf O O O O O O Hf Hf O O O Hf O Hf O O O O O O O O O O O O Hf O O O Hf Hf O Dy O Dy O Gd Gd O O O O Gd O Gd Gd O O O O Gd", "tags": "11100011000100101010111111001111011110100100110001010000101110011011010122222211221222221121222212211121121121211122221212121121112111112112112111111111111111111111", "positions_angstrom": [[7.66, 2.983, 10.052], [3.799, 5.542, 9.81], [9.137, 3.335, 12.966], [10.055, 2.446, 8.845], [4.059, 4.326, 5.895], [10.076, 6.903, 7.687], [0.993, 7.653, 11.126], [9.393, 0.393, 10.129], [9.13, 8.247, 5.809], [6.52, 6.773, 7.65], [8.006, 0.011, 5.741], [0.442, 0.255, 10.694], [5.602, 4.932, 5.83], [1.937, 6.441, 5.588], [1.424, 7.45, 9.599], [5.473, 0.71, 6.478], [5.092, 6.39, 10.405], [7.048, 4.171, 7.882], [0.976, 1.063, 12.015], [9.766, 10.467, 7.594], [10.073, 6.914, 11.402], [5.502, 7.816, 9.697], [3.662, 0.902, 10.469], [2.737, 1.465, 9.298], [5.044, 3.277, 9.224], [9.062, 5.116, 9.969], [3.003, 5.303, 5.049], [2.064, 6.485, 7.213], [6.202, 0.744, 15.194], [4.811, 2.778, 12.483], [2.52, 3.12, 9.472], [4.811, 6.82, 11.925], [3.913, 1.186, 6.322], [8.6, 6.573, 10.719], [6.517, 3.905, 9.375], [0.603, 3.603, 16.157], [7.593, 2.839, 12.936], [9.46, 9.825, 6.104], [6.319, 5.309, 10.196], [7.665, 1.368, 7.935], [1.809, 9.397, 5.845], [8.158, 7.643, 9.533], [6.841, 5.403, 6.827], [6.835, 9.361, 7.854], [7.62, 6.891, 11.944], [9.232, 3.475, 10.018], [6.793, 7.977, 8.709], [0.389, 10.054, 5.32], [3.007, 0.001, 5.612], [1.096, 3.156, 14.662], [3.948, 2.685, 5.603], [3.676, 4.142, 8.952], [1.074, 7.456, 8.048], [0.328, 6.162, 5.282], [9.141, 1.09, 8.61], [9.542, 6.713, 6.16], [10.0, 6.591, 15.707], [3.537, 4.511, 7.376], [10.086, 2.393, 14.102], [6.123, 10.206, 13.966], [9.815, 3.131, 11.499], [3.166, 1.264, 7.767], [1.465, 8.93, 7.408], [7.628, 7.594, 14.99], [0.674, 9.249, 11.358], [2.218, 7.992, 5.083], [5.979, 2.306, 14.796], [6.044, 3.184, 13.423], [8.254, 5.712, 6.047], [1.354, 0.62, 9.431], [6.946, 0.243, 6.984], [9.18, 7.936, 15.428], [9.752, 8.706, 23.513], [2.748, 2.209, 21.944], [7.997, 4.613, 23.94], [8.001, 0.799, 22.425], [9.746, 2.211, 21.941], [4.499, 0.799, 22.428], [4.789, 5.108, 18.538], [8.024, 1.523, 20.303], [2.749, 7.457, 21.928], [1.0, 9.851, 23.945], [1.143, 8.511, 19.028], [8.003, 9.855, 23.946], [9.75, 4.93, 22.125], [6.251, 8.708, 23.517], [6.249, 10.184, 22.136], [1.002, 6.045, 22.408], [2.601, 0.72, 18.067], [8.213, 6.28, 20.291], [4.497, 9.854, 23.951], [2.24, 6.544, 14.936], [9.755, 7.457, 21.925], [2.751, 3.462, 23.526], [6.25, 3.466, 23.521], [7.998, 2.169, 23.897], [3.544, 7.056, 16.197], [9.748, 3.463, 23.523], [9.752, 10.184, 22.129], [0.949, 10.389, 16.138], [7.902, 10.05, 17.783], [7.972, 5.281, 18.53], [4.502, 2.167, 23.901], [2.788, 6.249, 18.071], [4.749, 10.028, 18.232], [1.0, 0.798, 22.423], [9.867, 2.244, 19.802], [0.973, 6.271, 20.276], [1.0, 7.409, 23.884], [9.822, 7.536, 19.836], [1.0, 4.607, 23.941], [2.912, 0.233, 15.796], [4.895, 0.55, 16.212], [6.51, 4.058, 19.296], [6.25, 4.93, 22.12], [8.003, 7.415, 23.879], [6.245, 2.21, 21.941], [2.752, 4.927, 22.127], [2.714, 2.013, 19.702], [8.001, 6.048, 22.406], [9.192, 9.36, 19.216], [4.502, 4.612, 23.942], [4.477, 0.977, 20.265], [2.75, 8.706, 23.516], [1.236, 3.343, 19.431], [0.63, 10.201, 18.157], [0.996, 2.164, 23.898], [3.985, 8.869, 19.569], [2.724, 10.083, 13.935], [4.136, 3.213, 18.971], [6.252, 7.46, 21.927], [1.634, 4.286, 13.658], [9.356, 3.708, 18.551], [4.481, 5.239, 16.501], [6.364, 6.236, 17.871], [9.927, 8.537, 14.065], [4.504, 7.414, 23.879], [2.186, 1.95, 14.69], [6.122, 2.199, 19.856], [2.75, 10.182, 22.132], [9.676, 6.384, 18.225], [4.287, 6.053, 20.227], [4.501, 6.046, 22.406], [2.759, 7.398, 19.825], [0.895, 0.836, 20.114], [3.611, 5.695, 13.331], [7.817, 4.341, 16.596], [8.999, 2.653, 16.403], [6.362, 0.887, 18.416], [6.528, 5.734, 15.609], [0.822, 5.008, 17.996], [9.625, 1.139, 18.019], [1.938, 7.002, 12.238], [9.213, 9.025, 16.635], [3.449, 8.997, 16.797], [6.338, 8.093, 13.241], [9.23, 4.78, 13.582], [0.522, 10.344, 13.839], [3.277, 1.295, 12.471], [7.642, 0.764, 16.018], [6.304, 8.949, 17.706], [4.873, 7.16, 14.659], [5.772, 4.732, 13.803], [0.291, 6.251, 13.73]]}, "structure_after_r2SCAN": {"cell_angstrom": [10.5, 10.5, 29.0], "elements": "O O Si O Si O Si O O O O Si O Si O O Si O O O O O O Si O O O O Si O O O Si Si Si O O Si O O Si O Si O O Si Si O O Si O Si Si O Si Si O O O O O O O O O O O Si O O Si Si Hf O O Hf O Hf Hf O O O O O O Hf O Hf O O O O O Hf Hf O Hf Hf O O Hf Hf O O Hf Hf Hf O O Hf O Hf O O O O O O Hf Hf O O O Hf O Hf O O O O O O O O O O O O Hf O O O Hf Hf O Dy O Dy O Gd Gd O O O O Gd O Gd Gd O O O O Gd", "tags": "11100011000100101010111111001111011110100100110001010000101110011011010122222211221222221121222212211121121121211122221212121121112111112112112111111111111111111111", "positions_angstrom": [[7.628, 2.953, 10.043], [3.762, 5.501, 9.792], [9.016, 3.223, 12.964], [10.055, 2.446, 8.845], [4.059, 4.326, 5.895], [10.076, 6.903, 7.687], [0.945, 7.608, 11.122], [9.37, 0.387, 10.126], [9.13, 8.247, 5.809], [6.52, 6.773, 7.65], [8.006, 0.011, 5.741], [0.423, 0.218, 10.679], [5.602, 4.932, 5.83], [1.937, 6.441, 5.588], [1.405, 7.418, 9.6], [5.473, 0.71, 6.478], [5.05, 6.358, 10.378], [7.048, 4.171, 7.882], [0.982, 1.004, 11.998], [9.766, 10.467, 7.594], [10.028, 6.859, 11.389], [5.492, 7.79, 9.691], [3.641, 0.792, 10.437], [2.72, 1.42, 9.297], [5.026, 3.236, 9.192], [9.023, 5.089, 9.956], [3.003, 5.303, 5.049], [2.064, 6.485, 7.213], [6.012, 0.73, 15.167], [4.728, 2.668, 12.417], [2.508, 3.074, 9.477], [4.713, 6.772, 11.887], [3.913, 1.186, 6.322], [8.553, 6.543, 10.712], [6.492, 3.874, 9.358], [0.486, 3.482, 16.104], [7.483, 2.691, 12.915], [9.46, 9.825, 6.104], [6.277, 5.279, 10.175], [7.665, 1.368, 7.935], [1.809, 9.397, 5.845], [8.152, 7.637, 9.534], [6.841, 5.403, 6.827], [6.835, 9.361, 7.854], [7.558, 6.844, 11.929], [9.199, 3.453, 10.014], [6.793, 7.977, 8.709], [0.389, 10.054, 5.32], [3.007, 0.001, 5.612], [0.998, 3.023, 14.618], [3.948, 2.685, 5.603], [3.653, 4.099, 8.942], [1.074, 7.456, 8.048], [0.328, 6.162, 5.282], [9.141, 1.09, 8.61], [9.542, 6.713, 6.16], [9.752, 6.55, 15.645], [3.537, 4.511, 7.376], [9.979, 2.265, 14.066], [5.84, 10.259, 13.878], [9.736, 3.09, 11.509], [3.166, 1.264, 7.767], [1.465, 8.93, 7.408], [7.413, 7.601, 14.939], [0.608, 9.2, 11.325], [2.218, 7.992, 5.083], [5.828, 2.309, 14.797], [5.936, 3.105, 13.369], [8.254, 5.712, 6.047], [1.325, 0.589, 9.41], [6.946, 0.243, 6.984], [8.975, 7.916, 15.343], [9.609, 8.551, 23.426], [2.606, 2.054, 21.857], [7.855, 4.458, 23.853], [7.858, 0.643, 22.338], [9.604, 2.056, 21.854], [4.357, 0.643, 22.341], [4.664, 4.954, 18.465], [7.874, 1.338, 20.215], [2.606, 7.301, 21.841], [0.858, 9.695, 23.858], [1.03, 8.357, 18.983], [7.861, 9.7, 23.859], [9.608, 4.774, 22.038], [6.108, 8.552, 23.43], [6.106, 10.028, 22.049], [0.859, 5.889, 22.321], [2.48, 0.552, 18.039], [8.086, 6.14, 20.228], [4.354, 9.699, 23.864], [2.097, 6.386, 14.944], [9.613, 7.302, 21.838], [2.608, 3.307, 23.439], [6.107, 3.31, 23.434], [7.855, 2.014, 23.81], [3.434, 6.914, 16.155], [9.606, 3.308, 23.436], [9.609, 10.028, 22.042], [0.824, 10.226, 16.146], [7.765, 9.984, 17.756], [7.832, 5.145, 18.482], [4.359, 2.012, 23.814], [2.704, 6.112, 18.018], [4.626, 9.889, 18.202], [0.858, 0.642, 22.336], [9.722, 2.089, 19.737], [0.841, 6.114, 20.194], [0.857, 7.253, 23.797], [9.701, 7.384, 19.764], [0.858, 4.452, 23.854], [2.766, 0.08, 15.804], [4.732, 0.488, 16.194], [6.372, 3.906, 19.214], [6.108, 4.775, 22.033], [7.86, 7.259, 23.792], [6.103, 2.054, 21.854], [2.609, 4.772, 22.04], [2.58, 1.852, 19.642], [7.858, 5.892, 22.319], [9.101, 9.214, 19.12], [4.359, 4.456, 23.855], [4.343, 0.821, 20.192], [2.607, 8.55, 23.429], [1.087, 3.154, 19.389], [0.479, 10.046, 18.145], [0.853, 2.009, 23.811], [3.878, 8.705, 19.524], [2.575, 9.892, 13.973], [3.994, 3.072, 18.942], [6.109, 7.305, 21.84], [1.52, 4.16, 13.618], [9.21, 3.571, 18.53], [4.377, 5.103, 16.432], [6.231, 6.101, 17.83], [9.724, 8.484, 13.979], [4.361, 7.258, 23.792], [2.057, 1.792, 14.689], [5.969, 2.065, 19.788], [2.607, 10.026, 22.045], [9.531, 6.254, 18.16], [4.153, 5.889, 20.161], [4.358, 5.891, 22.319], [2.648, 7.249, 19.76], [0.754, 0.677, 20.059], [3.486, 5.619, 13.274], [7.712, 4.214, 16.57], [8.888, 2.539, 16.355], [6.204, 0.79, 18.337], [6.454, 5.628, 15.523], [0.705, 4.862, 17.982], [9.499, 1.02, 17.959], [1.879, 6.951, 12.24], [9.017, 8.999, 16.544], [3.376, 8.852, 16.757], [6.173, 8.084, 13.166], [9.064, 4.65, 13.63], [0.379, 10.289, 13.831], [3.321, 1.051, 12.497], [7.463, 0.684, 15.965], [6.202, 8.848, 17.705], [4.712, 7.046, 14.595], [5.676, 4.668, 13.676], [0.151, 6.153, 13.721]]}, "notes_on_the_results": {"known_limit": "Where our DFT code holds a lanthanide's 4f shell in the core, it uses pslibrary's PAW files with an added f projector. That projector was set by agreement with VASP, so a repeat in VASP isn't wholly independent. "}, "run_times": ["melt and quench of 2 cells with the learned potential PET-MAD, 64 runs (164 atoms): 1,963 to 4,196 s each on 4 vCPUs (AMD EPYC, Intel Xeon).", "r²SCAN relaxation in VASP, 128 runs (164 atoms): 984 to 3,728 s each on 16 vCPUs (AMD EPYC, Intel Xeon).", "HSE06 single point in VASP, 4 runs (164 atoms): 1,331 to 1,927 s each on 16 vCPUs (AMD EPYC, Intel Xeon)."]}